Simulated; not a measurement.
{"formula": "K2Pt3US6", "space_group": "Fmmm", "property": "relaxed structure and formation energy", "method": {"name": "r²SCAN", "program": "dft", "known_error": "On compounds of Pa to Cm in our tests, with or without rVV10, it missed over 50 measured formation enthalpies by 0.07 to 0.08 eV per atom and 147 volumes by 2.2% on average. Its competing phases and elements may have used any of our builds. Put on one zero, their energies agreed within 0.13 meV per atom in nine of ten, but about one magnetic run in fifty ended in another state."}, "notes": ["The values with spin–orbit coupling rest on a further run, with no atom moved and the spins started along c. All the others leave it out. With Pa to Cm we haven't tested the coupling's effect on the formation energy against measurement, and it can differ much between functionals and between programs.", "The hull is built from a list of measured and predicted phases of these elements, in the same method. Most of those were relaxed by a learned potential and then loosely by DFT, which in a few left the potential's cell as it was.", "In our tests the cohesive energies of 22 transition metals missed by 0.4 eV per atom on average, and a compound carries its elements' errors in proportion.", "In our tests the cohesive energies of Th to Cm missed by up to 1 eV per atom.", "A label such as K1 counts that element's sites, in the structure's order.", "The formation energy is relative to bcc K, fcc Pt, α-U and orthorhombic S₈.", "Our list of phases has no other structure of this formula, so none was compared.", "A partly filled 5f shell has several states in r²SCAN, and a calculation can end in one that is up to 0.1 eV per atom above the lowest, with another gap and another ranking of the magnetic orders.", "The moments on uranium are the spins alone, without the orbital moment, which opposes the spin and is usually as large or larger. The real moments on uranium, and their order, may be quite different, or they may vanish.", "Uranium has no stable isotope, so this crystal is radioactive.", "r²SCAN can choose the wrong magnetic order, or give one to a crystal that really has none."], "caution": "Some of these results are doubtful; see the notes after them.", "values": {"formation_energy_eV_per_atom": -1.15, "energy_above_hull_meV_per_atom": 6, "cohesive_energy_eV_per_atom": 4.64, "band_gap_eV": 0.38, "gap_is_direct": false, "least_direct_gap_eV": 0.5, "density_g_per_cm3": 6.21, "volume_Å3_per_atom": 24.37, "magnetic_order": "ferromagnetic", "kind_of_order_is_decided_in_this_method": false, "net_moment_μB_per_formula_unit": 2.0, "formation_energy_with_spin_orbit_eV_per_atom": -1.137, "band_gap_with_spin_orbit_eV": 0.36, "dimensions_of_bonding": 3, "is_polar": false, "nearest_neighbours_Å": {"Pt–S": 2.35, "U–S": 2.74, "K–S": 3.22}, "neighbours": {"K1": "8 S (4 at 3.22 and 4 at 3.23 Å)", "K2": "10 S (2 at 3.51, 4 at 3.57 and 4 at 3.85 Å)", "Pt1 and Pt2": "4 S at 2.35 to 2.36 Å, 2 Pt at 3.15 to 3.19 Å and 2 U at 3.29 to 3.32 Å [PtS₄ square, angles 86 to 93°]", "U": "6 S (4 at 2.74 and 2 at 2.77 Å) and 6 Pt (2 at 3.29, 2 at 3.30 and 2 at 3.32 Å) [US₆ trigonal prism]", "S1 and S2": "2 Pt at 2.35 to 2.36 Å (84 to 85° apart), 1 U at 2.74 to 2.77 Å and 3 K at 3.22 to 3.85 Å"}, "shortest_distances_of_other_pairs_Å": {"K–Pt": 3.94}, "lowest_mixture_of_other_formulas": [{"formula": "PtS", "space_group": "P4_2/mmc", "share_of_atoms": 0.5, "formation_energy_eV_per_atom": -0.546, "structure_is_from": "the Materials Project"}, {"formula": "K2US3", "space_group": "C2/m", "share_of_atoms": 0.5, "formation_energy_eV_per_atom": -1.766, "structure_is_by_analogy": true}], "energy_above_that_mixture_meV_per_atom": 6}, "structure": {"cell": {"a": 9.792, "b": 14.142, "c": 16.892}, "sites": [["K", "8f", 0.25, 0.25, 0.25], ["K", "8h", 0, 0.1823, 0], ["Pt", "8g", 0.3266, 0, 0], ["Pt", "16n", 0.163, 0, 0.1608], ["U", "8i", 0, 0, 0.3329], ["S", "16m", 0, 0.1138, 0.1997], ["S", "32p", 0.1945, 0.1139, 0.3994]], "relaxed_in": "r²SCAN", "before_relaxation": {"source": "a guess, made by putting other elements into another crystal's structure, and relaxing or resizing it with learned potentials", "space_group": "Fmmm", "cell": {"a": 9.784, "b": 14.3, "c": 16.893}, "sites": [["K", "8f", 0.25, 0.25, 0.25], ["K", "8h", 0, 0.1756, 0], ["Pt", "8g", 0.3278, 0, 0], ["Pt", "16n", 0.163, 0, 0.1602], ["U", "8i", 0, 0, 0.332], ["S", "16m", 0, 0.1126, 0.1992], ["S", "32p", 0.1939, 0.1127, 0.3994]]}}, "notes_on_the_results": {"notes": ["DFT reaches this structure both by itself and after a learned potential has taken the relaxation's first steps. No distortion of lower symmetry was looked for, except any that an order of spins or orbitals brings, so the crystal may be unstable against one.", "The lowest orders that were compared lie within 1 meV per magnetic atom of each other, so in this method the crystal would order only below about 10 K, if at all, unless other pairs of spins couple more strongly.", "Through its 4 S, each Pt shares edges with 2 Pt and 2 U. Through its 6 S, U shares edges with 6 Pt. That count leaves out K.", "The relaxed crystal is itself among the listed phases, one built by analogy with a form of K₂Pd₃US₆.", "The magnetic order is undecided, since the lowest states are too close to rank with confidence.", "The gap depends on the order: in r²SCAN and on the same k-points, another state, with opposed spins and no net moment, has a gap that is 0.20 eV wider.", "The band gap is indirect, from Γ to a point near k = (0.35, 0, 1). Both edges of the gap belong to the majority spin. The least direct gap within one spin lies at a point near k = (0.35, 0, 1). r²SCAN puts the filled 5f levels of uranium too high and the empty ones too low, so the real gap may be much wider than r²SCAN's. Here k is in the reciprocal axes of the conventional cell.", "Spin–orbit coupling changes the gap by at most a third, and on average narrows the direct gaps by under a third of the least one, so the bands are taken not to be inverted by it."]}, "run_times": {"relaxation_and_ground_state": ["The learned potential PET-OMat, first guess at the structure, which DFT may not use (24 atoms): 12 s on 4 vCPUs (AMD EPYC).", "r²SCAN single point, 5 runs (24 atoms): from 25 s (3×3×3 k-mesh, light settings) to 80 s (3×3×3 k-mesh, spin-polarised, light settings) on 4 vCPUs (Intel Xeon), summing to 4.8 min.", "r²SCAN single point, 16 runs (spin-polarised): from 22 s (24 atoms, 32 k-points, light settings) to 2.0 min (48 atoms, 16 k-points, light settings) on 16 vCPUs (Intel Xeon), summing to 14 min.", "r²SCAN relaxation, 3 runs (24 atoms, spin-polarised): from 81 s (16 k-points, 4 steps) to 5.3 min (32 k-points, 9 steps) on 16 vCPUs (Intel Xeon), summing to 11 min.", "r²SCAN single point with band energies, 3 runs (24 atoms, spin-polarised): from 33 s (3×3×3 k-mesh, bands at 16 k-points) to 84 s (72 k-points, bands at 39 k-points) on 16 vCPUs (Intel Xeon), summing to 3.3 min.", "r²SCAN+SOC single point with band energies, 2 runs (24 atoms, 3×3×3 k-mesh): 81 s (bands at 16 k-points) and 99 s (with a search for the band edges over many further k-points) on 16 vCPUs (Intel Xeon).", "Together these used 8.9 vCPU-hours."]}}